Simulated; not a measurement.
{"formula": "CeMo6S8", "space_group": "R-3", "property": "altermagnetism and spin splitting", "method": {"name": "r²SCAN", "program": "dft", "known_error": "Its classing of a given order agreed with a second analysis for all 137 antiferromagnets in our tests, so it is as sure as the calculated order and structure."}, "notes": ["The remaining notes are on the crystal's structure and ground state.", "r²SCAN leaves the 4f electron of trivalent Ce at the Fermi level, which can make an insulator a metal. A partly filled 4f shell has several states in r²SCAN, and a calculation can end in one that is up to 0.1 eV per atom above the lowest.", "r²SCAN can give a metal moments that are too large, or that the real one lacks, and can choose the wrong order."], "caution": "The crystal's structure or ground state is in some doubt; see the notes after the results.", "structure": {"cell": {"a": 9.174, "c": 11.482}, "sites": [["Ce", "3a", 0, 0, 0], ["Mo", "18f", 0.0159, 0.1742, 0.4038], ["S", "6c", 0, 0, 0.2428], ["S", "18f", 0.002, 0.3765, 0.2507]], "relaxed_in": "r²SCAN", "starting_structure": "a calculated one from the Materials Project"}, "values": {"is_altermagnet": false, "largest_spin_moment_within_a_sphere_μB": 0.94}, "ground_state": {"method": "r²SCAN", "program": "dft", "energy_above_hull_meV_per_atom": 0, "magnetic_order": "antiferromagnetic", "kind_of_order_is_decided_in_this_method": false}, "notes_on_the_results": {"notes": ["In the calculated order, spins are opposed in 1/3 of the Ce–Ce pairs at 6.53 Å and in 2/3 at 9.17 Å. The real crystal's pattern can be another.", "It isn't an altermagnet, since a translation takes one spin's atoms to the other's, which makes the two spins' bands the same at every k-point. None of the orders that were searched is one.", "The remaining notes are on the crystal's structure and ground state.", "The magnetic order is undecided, since the lowest states are too close to rank with confidence.", "The ground state's Fermi level lies about 0.2 eV below a gap of about 0.4 eV, with 2 holes between them for every 30 atoms."]}}